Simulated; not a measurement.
{"title": "The residual resistivity of YSi (CrB type) with vacancies on sites of Si, 6.2 for each 100 of all its sites, which is 12% of its Si sites", "composition, at.%": {"Y": 53.3, "Si": 46.7}, "the perfect crystal": "YSi (CrB type), Cmcm (63)", "series": ["The residual resistivity of YSi (CrB type) with vacancies on sites of Si", "The residual resistivity of YSi (CrB type) with defects, about 6 for each 100 of all the crystal's sites", "The residual resistivity of silicides with vacancies on sites of Si, about 6 for each 100 of all the crystal's sites"], "method": "The Kubo–Greenwood formula, summed by our own script on the levels and velocities of plane-wave PAW DFT in VASP 6.6.1, in PBEsol, r²SCAN and LDA, all on structures that PBEsol relaxed at 400 eV on 2×2×2 k-points. Each method has one self-consistent run on each cell, on 8 other inequivalent k-points, at 400 eV, with a Gaussian smearing of 0.1 eV and the PBE PAW datasets Si and Y_sv. The moments are collinear and began parallel, but were free to turn over, and no other magnetic order was tried. Each spin's resistivity is fitted alone, and the two are combined in parallel, as if no spin flipped. PBEsol comes first, since r²SCAN tends to overestimate metals' moments. Since weak moments are easily lost, each run's charge first settled without spin, and moments of 1.2 μB on each Y then had 20 steps of plain mixing, before Pulay's. The atoms' relaxation had no spin. The perfect crystal was run without spin. A periodic cell conducts perfectly by itself, so each one's conductivity, as a mean over directions, was summed with an added scattering rate η of 0.1 to 0.5 eV (a Lorentzian's half width), and fitted to 1/(ρ + aη) + cη. The result is the cells' mean ρ, and the extrapolation is our own. The atoms are at rest, so it leaves out phonons, as well as grain boundaries, surfaces, spin–orbit coupling and localisation beyond the cell.", "structures found by": "Three supercells of different shapes each had 96 Y and 96 Si sites. In each, 12 random Si atoms were taken out. Each cell was shaken and relaxed on the learned potential PET-MAD, and PBEsol then relaxed its atoms and its cell. The disorder is frozen in, and wasn't annealed. We didn't calculate whether the crystal would hold so much, or would hold it in this form, so a real film may instead have other defects, clusters or a second phase.", "our tests": "We compared about 680 of our results with about 3 defects for each 100 sites, in PBEsol, with the dilute limit by another method and program, which they needn't match exactly. In hosts with ample carriers, about 530 defects with no spin gave a median of 0.99 times that limit, with four fifths between 0.78 and 1.22 times, and all between 0.3 and 2.5. Another 70 weak scatterers, whose limit is under 5 µΩ·cm, gave 0.8 to 2.3 times, and 34 that were run with spin 0.2 to 1.9. In semimetals and other hosts with few carriers, 46 gave 0.1 to 3.3 times. That leaves out the cases that we call unresolved and ten whose guests lay in another place, and no larger amount was compared. The functionals share these errors, so their spread is no bound on them.", "lab check": "This method narrowly passed its lab check on crystals. r²SCAN (or PBEsol, for three with moments) was off by a factor of 1.32 on average, where our limit for passing is 1.35, against the measured residual resistivities of 21 crystals with 2 to 26% of vacancies or solutes. It gave 0.6 to 1.3 times the measured value, but 3.5 times for one nitride whose perfect crystal is unstable. It put in the right order all ten pairs that differ only in amount, and whose measured values differ by over 20%. None had interstitials or exchanged atoms, and none was of NiAl, TiN, Ru, Mo, Rh or Ir.", "doubts": ["Its moments began parallel, and its electrons' spins never flip. Unaligned moments or spin–orbit coupling could raise the value. r²SCAN tends to overestimate metals' moments."], "results": {"PBEsol": {"the residual resistivity, in µΩ·cm": 137, "the same from each cell alone, µΩ·cm": [155, 144, 114], "the same from η of 0.2 to 0.6 eV, µΩ·cm": 147, "the same for each spin alone, along the starting moments and against them, as a mean over the cells with spin, µΩ·cm": [270, 270], "the same for the perfect crystal, which should give zero, µΩ·cm": 3.0, "states at the Fermi level, per eV and atom": 0.69, "the perfect crystal's states there": 0.51, "mean and largest size of an atom's moment, μB": [0.0, 0.08], "each cell's net moment and the sum of its atoms' moments' sizes, μB": [[0.0, 0.0], [0.1, 0.1], [0.4, 0.4]]}, "r²SCAN": {"the residual resistivity, in µΩ·cm": 152, "the same from each cell alone, µΩ·cm": [170, 168, 120], "the same from η of 0.2 to 0.6 eV, µΩ·cm": 165, "the same for each spin alone, along the starting moments and against them, as a mean over the cells with spin, µΩ·cm": [320, 290], "the same for the perfect crystal, which should give zero, µΩ·cm": 1.8, "states at the Fermi level, per eV and atom": 0.53, "the perfect crystal's states there": 0.46, "mean and largest size of an atom's moment, μB": [0.04, 0.41], "each cell's net moment and the sum of its atoms' moments' sizes, μB": [[-4.9, 7.8], [-6.2, 7.6], [-5.6, 8.0]]}, "LDA": {"the residual resistivity, in µΩ·cm": 137, "the same from each cell alone, µΩ·cm": [154, 143, 113], "the same from η of 0.2 to 0.6 eV, µΩ·cm": 147, "the same for each spin alone, along the starting moments and against them, as a mean over the cells with spin, µΩ·cm": [270, 270], "the same for the perfect crystal, which should give zero, µΩ·cm": 3.2, "states at the Fermi level, per eV and atom": 0.71, "the perfect crystal's states there": 0.51, "mean and largest size of an atom's moment, μB": [0.0, 0.0], "each cell's net moment and the sum of its atoms' moments' sizes, μB": [[0.0, 0.0], [0.0, 0.0], [0.0, 0.0]]}}, "the methods' range, as % of their mean": 11, "the resistivity over the number of defects for each 100 of all the sites, µΩ·cm": {"PBEsol": 22, "r²SCAN": 24, "LDA": 22}, "each element's rough share of the states at the Fermi level within the atoms' spheres, in PBEsol, %": {"Y": 91, "Si": 9}, "the relaxed cells, in PBEsol": {"density, g/cm³": 4.49, "the perfect crystal's density, g/cm³": 4.61, "swelling over the perfect crystal with as many sites, % by volume (unsure by 0.5 points or more)": -0.3, "the largest principal strain of any cell against the perfect crystal, at equal volumes, % (unsure by up to 2 points)": 1.9, "rms move of the atoms from their sites, Å": 0.06, "shortest and typical distance from an atom of the first element to the nearest of the second, Å": {"Si–Si": [2.42, 2.48], "Si–Y": [2.83, 2.91], "Y–Y": [3.43, 3.51]}}, "the first cell": {"vectors, Å": [[-14.505, 5.232, -0.006], [-4.145, -10.455, -11.633], [-4.141, -10.467, 11.643]], "atoms, Å": [["Si", -16.58, -14.93, 2.87], ["Si", -16.59, -16.51, 0.96], ["Si", -14.5, -9.66, -0.97], ["Si", -14.5, -11.18, -2.89], ["Si", -14.5, -9.69, 2.94], ["Si", -14.53, -9.65, 6.8], ["Si", -14.52, -11.23, 4.84], ["Si", -12.44, -6.0, -6.85], ["Si", -12.35, -4.45, -0.92], ["Si", -12.4, -5.99, -2.83], ["Si", -12.4, -4.47, 2.87], ["Si", -12.39, -6.04, 0.97], ["Si", -12.42, -6.02, 4.8], ["Si", -16.58, -14.92, -0.95], ["Si", -12.45, -6.0, 8.77], ["Si", -10.42, -0.76, -2.96], ["Si", -10.35, 0.75, 2.89], ["Si", -10.31, -0.79, 1.0], ["Si", -14.51, -9.61, -4.81], ["Si", -12.45, -14.9, 2.91], ["Si", -12.45, -16.49, 0.97], ["Si", -10.39, -9.66, -4.81], ["Si", -10.43, -11.24, -6.74], ["Si", -10.35, -9.67, -0.95], ["Si", -10.38, -11.25, -2.89], ["Si", -10.34, -9.69, 2.9], ["Si", -10.35, -11.26, 0.97], ["Si", -10.35, -9.67, 6.76], ["Si", -10.34, -11.26, 4.84], ["Si", -6.28, 0.78, -1.03], ["Si", -10.33, -11.25, 8.69], ["Si", -8.36, -4.43, -4.89], ["Si", -8.32, -6.01, -6.82], ["Si", -8.29, -5.97, -2.97], ["Si", -8.22, -4.48, 2.95], ["Si", -8.2, -6.06, 1.04], ["Si", -8.32, -4.45, 6.8], ["Si", -8.27, -6.04, 4.9], ["Si", -12.45, -14.91, -0.97], ["Si", -8.3, -6.03, 8.74], ["Si", -10.4, -9.69, -8.66], ["Si", -8.29, -14.91, -0.95], ["Si", -8.28, -16.49, -2.86], ["Si", -8.28, -14.91, 2.9], ["Si", -8.28, -16.49, 0.98], ["Si", -4.12, -4.43, -4.88], ["Si", -4.13, -6.01, -6.8], ["Si", -6.22, -9.66, -4.89], ["Si", -6.25, -11.24, -6.78], ["Si", -6.2, -9.66, -1.06], ["Si", -6.21, -11.22, -2.95], ["Si", -6.19, -9.67, 2.94], ["Si", -6.21, -9.69, 6.79], ["Si", -6.21, -11.22, 4.85], ["Si", -6.25, -9.71, 10.74], ["Si", -4.18, -4.44, -1.05], ["Si", -4.09, -6.02, -2.96], ["Si", -8.29, -14.91, -4.79], ["Si", -4.12, -6.0, 4.93], ["Si", -6.25, -9.67, -8.69], ["Si", -2.15, -0.79, 1.01], ["Si", -18.63, -9.66, -0.97], ["Si", -18.61, -11.24, -2.91], ["Si", -18.63, -9.66, 2.86], ["Si", -18.59, -11.25, 0.95], ["Si", -18.64, -9.66, 6.71], ["Si", -18.62, -11.23, 4.79], ["Si", -16.51, -4.43, -4.85], ["Si", -16.56, -6.01, -6.79], ["Si", -16.57, -4.42, -0.98], ["Si", -16.56, -6.0, -2.91], ["Si", -16.58, -4.43, 2.91], ["Si", -16.63, -6.03, 0.96], ["Si", -16.53, -4.43, 6.8], ["Si", -16.56, -6.0, 4.85], ["Si", -20.73, -14.9, -0.96], ["Si", -16.62, -6.03, 8.73], ["Si", -14.5, 0.77, -0.89], ["Si", -14.56, 0.8, 2.95], ["Si", -14.55, -0.79, 1.01], ["Si", -18.64, -9.65, -4.84], ["Si", -14.47, -0.78, 4.86], ["Si", -16.57, -4.43, -8.73], ["Si", -16.59, -6.02, -10.67], ["Y", -16.53, -11.94, 2.92], ["Y", -8.27, 1.44, 1.0], ["Y", -14.48, -6.7, -0.93], ["Y", -14.55, -14.21, -2.89], ["Y", -14.49, -6.7, 2.88], ["Y", -14.51, -14.27, 0.97], ["Y", -14.47, -6.67, 6.81], ["Y", -10.41, -3.75, -6.85], ["Y", -12.47, -1.39, -4.89], ["Y", -12.49, -9.0, -6.77], ["Y", -12.41, -1.46, -0.91], ["Y", -12.45, -8.95, -2.88], ["Y", -12.39, -1.49, 2.91], ["Y", -12.46, -9.02, 0.98], ["Y", -16.51, -11.85, -4.84], ["Y", -12.44, -8.99, 4.86], ["Y", -16.53, -11.93, -1.0], ["Y", -12.44, -8.98, 8.66], ["Y", -14.51, -6.68, 10.64], ["Y", -10.39, -3.71, -2.92], ["Y", -14.5, -6.72, -8.74], ["Y", -10.25, -3.76, 1.0], ["Y", -14.43, -6.66, -4.85], ["Y", -10.38, -3.84, 4.83], ["Y", -12.46, -11.93, 2.93], ["Y", -8.36, -9.01, -10.66], ["Y", -10.42, -6.66, -4.85], ["Y", -6.18, -3.77, 4.89], ["Y", -10.27, -6.67, -0.94], ["Y", -10.38, -14.21, -2.89], ["Y", -10.33, -6.73, 2.91], ["Y", -10.37, -14.21, 0.97], ["Y", -10.41, -6.68, 6.79], ["Y", -10.36, -14.21, 4.84], ["Y", -14.52, -17.19, -0.98], ["Y", -6.25, -3.75, -2.96], ["Y", -12.46, -11.93, 6.77], ["Y", -8.34, -8.97, -6.78], ["Y", -8.32, -1.39, -1.04], ["Y", -8.29, -8.96, -2.92], ["Y", -8.25, -1.5, 2.9], ["Y", -8.2, -9.02, 0.96], ["Y", -12.5, -11.94, -4.82], ["Y", -8.25, -8.99, 4.86], ["Y", -12.46, -11.93, -0.98], ["Y", -8.26, -9.02, 8.74], ["Y", -10.39, -6.73, -8.74], ["Y", -6.21, -3.85, 0.95], ["Y", -8.25, -11.92, -0.99], ["Y", -4.2, -9.03, 8.77], ["Y", -8.25, -11.93, 2.92], ["Y", -8.32, -19.46, 0.99], ["Y", -8.25, -11.94, 6.76], ["Y", -4.12, -8.98, -6.78], ["Y", -6.23, -6.68, -4.89], ["Y", -6.27, -14.21, -6.74], ["Y", -6.21, -6.7, -1.03], ["Y", -6.21, -14.21, -2.89], ["Y", -6.13, -6.71, 2.95], ["Y", -6.21, -14.27, 0.96], ["Y", -6.2, -6.73, 6.83], ["Y", -6.2, -14.2, 4.81], ["Y", -10.38, -17.18, -0.96], ["Y", -2.01, -3.86, -2.91], ["Y", -4.2, -1.49, -0.93], ["Y", -4.13, -8.97, -2.94], ["Y", -8.37, -11.89, -8.68], ["Y", -4.2, -9.06, 0.96], ["Y", -8.31, -11.93, -4.84], ["Y", -4.15, -8.97, 4.87], ["Y", -10.37, -17.16, 2.92], ["Y", -2.17, -3.76, 0.97], ["Y", -18.68, -6.68, -1.01], ["Y", -18.61, -14.2, -2.88], ["Y", -18.67, -6.69, 2.92], ["Y", -18.65, -14.21, 0.96], ["Y", -18.67, -6.7, 6.76], ["Y", -14.45, -3.75, -6.81], ["Y", -16.51, -1.46, -4.91], ["Y", -16.54, -8.99, -6.79], ["Y", -16.63, -1.47, -0.92], ["Y", -16.55, -8.95, -2.89], ["Y", -16.61, -1.48, 2.96], ["Y", -16.52, -9.01, 0.97], ["Y", -16.56, -1.47, 6.82], ["Y", -16.57, -8.95, 4.82], ["Y", -20.7, -11.94, -0.97], ["Y", -12.49, 1.47, -2.94], ["Y", -14.57, 3.74, -0.94], ["Y", -14.43, -3.8, -2.85], ["Y", -18.67, -6.7, -8.72], ["Y", -14.5, -3.75, 0.97], ["Y", -18.64, -6.69, -4.86], ["Y", -14.45, -3.76, 4.83], ["Y", -20.7, -11.93, 2.9], ["Y", -12.43, 1.45, 1.02]]}, "run_times": ["relaxations with the learned potential PET-MAD, and not DFT, 4 runs (180 to 192 atoms): 17 to 26 s each on 4 vCPUs (Intel Xeon).", "PBEsol relaxation, in VASP, 8 runs (180 to 192 atoms): 565 to 6,510 s each on 32 vCPUs (AMD EPYC, Intel Xeon).", "r²SCAN single point with optical matrix elements, in VASP, 6 runs (180 to 192 atoms): 2,375 to 33,768 s each on 32 vCPUs (AMD EPYC, Intel Xeon).", "PBEsol single point with optical matrix elements, in VASP, 6 runs (180 to 192 atoms): 2,180 to 10,222 s each on 32 vCPUs (AMD EPYC, Intel Xeon).", "LDA single point with optical matrix elements, in VASP, 6 runs (180 to 192 atoms): 1,990 to 10,232 s each on 32 vCPUs (AMD EPYC, Intel Xeon)."]}